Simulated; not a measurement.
{"formula": "YFe5Al", "space_group": "Pnma", "property": "orbital make-up of the electronic states", "method": {"name": "r²SCAN, with Löwdin's projections of the states", "program": "our DFT code", "known_error": "In our tests on 61 crystals, our DFT code and VASP agreed within 0.05 eV on a centre and 1 point on a share nine times in ten, but another choice of orbitals often changes a share by 10 to 60% of itself, and typically moves a centre by 0.1 eV, or by 0.3 for an early metal's d and 0.7 for a metal's p."}, "notes": ["Our DFT code projects the states on free atoms' orbitals, made orthogonal by Löwdin's method, and our own script averages over energy, so counts and shares are approximate.", "A shell's centre is the mean energy of the middle 80% of its filled states, over all its element's atoms, and its marks are the means around their 10% and 90% points. Its count includes its share of the bonds, so a formally empty shell has one too.", "Energies are from the Fermi level, and states are counted down to −12 eV, or −17 for Y 4d and Al 3p. A shell may have gaps between its marks, so its centre is a mean and needn't be a level. Weight in a distant band can pull a mark far out, and the centre too.", "Densities of states are of both spins, and are converged to about 5%, except beside narrow peaks and in dips. Those at the Fermi level are averaged over about 0.1 eV, so beside a steep edge they take in its tail.", "The rest of the states lies in shells that aren't named, such as most elements' outer s, or in no orbital, as between the atoms. Most metals' empty p shells aren't projected on, so their neighbours' counts and shares take in part of that weight.", "The d shell of Y is wide enough to take in part of the neighbours' states, so its weight in the filled states and at the Fermi level can be too high.", "The remaining notes are on the crystal's structure and ground state.", "r²SCAN puts the magnetic metals Cr, Fe and Co too low in energy beside many of their compounds, so one that has been made can seem unstable, most of all where that element is among its competing phases.", "r²SCAN can give a metal moments that are too large, or that the real one lacks, and can choose the wrong order."], "values": {"filled_shells": {"Y 4d": {"electrons_per_atom": 2.4, "centre_eV": -2.36, "lower_mark_eV": -5.2, "upper_mark_eV": -0.4}, "Fe 3d": {"electrons_per_atom": 6.8, "centre_eV": -2.4, "lower_mark_eV": -4.2, "upper_mark_eV": -0.7}, "Al 3p": {"electrons_per_atom": 2.6, "centre_eV": -2.97, "lower_mark_eV": -5.3, "upper_mark_eV": -0.8}}, "states_at_the_fermi_level_per_eV_per_atom": 0.52, "mean_states_per_eV_per_atom_in_ranges_from_the_fermi_level": {"−1.5 to 0 eV": 1.19, "−0.3 to 0 eV": 0.75, "0 to 0.3 eV": 0.58, "0 to 1.5 eV": 0.7}, "shares_at_the_fermi_level_percent": {"Fe 3d": 63, "Y 4d": 12, "Al 3p": 8, "the rest": 17}, "states_at_the_fermi_level_per_eV_per_atom_of_its_element": {"Y 4d": 0.42, "Fe 3d": 0.46, "Al 3p": 0.31}}, "structure": {"cell": {"a": 8.057, "b": 4.978, "c": 10.241}, "sites": [["Y", "4c", 0.2388, 0.25, 0.0619], ["Fe", "4c", 0.0849, 0.25, 0.5173], ["Fe", "4c", 0.195, 0.25, 0.7526], ["Fe", "4c", 0.4494, 0.25, 0.6092], ["Fe", "8d", 0.0577, 0.0045, 0.31], ["Al", "4c", 0.351, 0.25, 0.3598]], "relaxed_in": "r²SCAN", "starting_structure": "a calculated one from the Alexandria database"}, "ground_state": {"method": "r²SCAN", "program": "our DFT code", "energy_above_hull_meV_per_atom": 72, "magnetic_order": "ferromagnetic"}, "notes_on_the_results": {"notes": ["Within 1.5 eV of the Fermi level the density of states, per eV and atom and averaged over about 0.1 eV, is highest (1.63) at −1.05 eV. Within 1.5 eV of the Fermi level it is lowest (0.52) at the Fermi level."]}, "run_times": {"this_property": ["Our DFT code, r²SCAN single point with density of states (28 atoms, 140 k-points, 728-point k-mesh for the density of states, spin-polarised): 8.8 min on 16 vCPUs (Intel Xeon)."]}}